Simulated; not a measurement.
{"formula": "NaTlCeS3", "space_group": "P2_1/m", "property": "orbital make-up of the electronic states", "method": {"name": "r²SCAN+rVV10, with Löwdin's projections of the states", "program": "our DFT code", "known_error": "In our tests on 61 crystals, our DFT code and VASP agreed within 0.05 eV on a centre and 1 point on a share nine times in ten, but another choice of orbitals often changes a share by 10 to 60% of itself, and typically moves a centre by 0.1 eV, or by 0.3 for an early metal's d and 0.7 for a metal's p."}, "notes": ["Our DFT code projects the states on free atoms' orbitals, made orthogonal by Löwdin's method, and our own script averages over energy, so counts and shares are approximate.", "A shell's centre is the mean energy of the middle 80% of its filled states, over all its element's atoms, and its marks are the means around their 10% and 90% points. Its count includes its share of the bonds, so a formally empty shell has one too.", "Energies are from the valence-band top, and states are counted down to −12 eV, or −17 for Tl 6s, Tl 6p, Ce 5d and S 3p. A shell may have gaps between its marks, so its centre is a mean and needn't be a level. Weight in a distant band can pull a mark far out, and the centre too.", "The shares of the highest filled and the lowest empty state are means over any states that are degenerate with them. Those within 0.3 eV can differ, since a flatter band nearby can outweigh that state.", "The rest of the states lies in shells that aren't named, such as most elements' outer s, or in no orbital, as between the atoms. Most metals' empty p shells aren't projected on, so their neighbours' counts and shares take in part of that weight.", "The d shell of Ce is wide enough to take in part of the neighbours' states, so its weight in the filled states can be too high.", "These states are calculated without spin–orbit coupling, which would split Ce 4f and Tl 6p.", "The remaining notes are on the crystal's structure and ground state.", "r²SCAN leaves the 4f electron of trivalent Ce at the Fermi level, which can make an insulator a metal. A partly filled 4f shell has several states in r²SCAN, and a calculation can end in one that is up to 0.1 eV per atom above the lowest.", "Without spin–orbit coupling, a narrow gap in r²SCAN+rVV10 of a compound of Sb, Te, Hg or Tl can be too wide as well as too narrow.", "With spin–orbit coupling a gap in r²SCAN+rVV10 is usually too narrow, so it needn't be nearer the real one than the gap without."], "caution": "The crystal's structure or ground state is in some doubt; see the notes after the results.", "values": {"filled_shells": {"Tl 6s": {"electrons_per_atom": 1.8, "centre_eV": -3.77, "lower_mark_eV": -5.5, "upper_mark_eV": -0.3}, "Tl 6p": {"electrons_per_atom": 1.0, "centre_eV": null, "lower_mark_eV": null, "upper_mark_eV": -1.0}, "Ce 5d": {"electrons_per_atom": 2.1, "centre_eV": null, "lower_mark_eV": null, "upper_mark_eV": -1.2}, "Ce 4f": {"electrons_per_atom": 1.0, "centre_eV": -1.14, "lower_mark_eV": -2.2, "upper_mark_eV": -0.3}, "S 3p": {"electrons_per_atom": 4.6, "centre_eV": -1.85, "lower_mark_eV": -3.3, "upper_mark_eV": -0.8}}, "shares_within_0.3_eV_of_the_valence_band_top_percent": {"S 3p": 53, "Tl 6s": 24, "Ce 4f": 14, "Ce 5d": 4, "Tl 6p": 2, "the rest": 3}, "shares_within_0.3_eV_of_the_conduction_band_bottom_percent": {"Ce 4f": 96, "S 3p": 2, "Ce 5d": 1, "the rest": 1}, "shares_of_the_highest_filled_state_percent": {"S 3p": 59, "Tl 6s": 24, "Ce 4f": 10, "Ce 5d": 2, "Tl 6p": 1, "the rest": 4}, "shares_of_the_lowest_empty_state_percent": {"Ce 4f": 99}}, "structure": {"cell": {"a": 7.657, "b": 4.098, "c": 9.654, "beta": 93.34}, "sites": [["Na", "2e", 0.2319, 0.25, 0.4872], ["Tl", "2e", 0.9418, 0.25, 0.8377], ["Ce", "2e", 0.5775, 0.25, 0.189], ["S", "2e", 0.3119, 0.25, 0.979], ["S", "2e", 0.5697, 0.25, 0.6725], ["S", "2e", 0.8814, 0.25, 0.3317]], "relaxed_in": "r²SCAN+rVV10", "starting_structure": "a calculated one from the Alexandria database"}, "ground_state": {"method": "r²SCAN+rVV10", "program": "our DFT code", "energy_above_hull_meV_per_atom": 43, "magnetic_order": "none"}, "notes_on_the_results": {"notes": ["Part of Tl 6p lies far down, among the s bands, which pull its lower mark down to −11.6 eV, and can pull its centre too, which comes out at −3.87 eV, so neither is given as a value.", "Part of Ce 5d lies far down, among the s bands, which pull its lower mark down to −11.7 eV, and can pull its centre too, which comes out at −3.53 eV, so neither is given as a value.", "The remaining notes are on the crystal's structure and ground state.", "Its Ce comes out tetravalent, with no moment, which is doubtful in a compound without N, O, F or Cl: in our tests Ce was trivalent in all 30 such compounds that had a gap and a measured structure, though most of their formulas ask for that. So the real crystal, if it exists, may have moments on Ce, and then a narrower gap or none, whatever the method's usual error."]}, "run_times": {"this_property": ["Our DFT code, r²SCAN+rVV10 single point with density of states (12 atoms, 84 k-points, 672-point k-mesh for the density of states): 57 s on 16 vCPUs (Intel Xeon)."]}}